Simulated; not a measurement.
{"formula": "Ti2Co3Pt3", "space_group": "Pmmm", "property": "relaxed structure and formation energy", "method": {"name": "r²SCAN", "program": "dft", "known_error": "On magnetic metals in our tests, it missed measured formation enthalpies by 0.08 eV per atom and volumes by 2% on average. Its competing phases and elements may have used any of our builds. Put on one zero, their energies agreed within 0.13 meV per atom in nine of ten, but about one magnetic run in fifty ended in another state."}, "notes": ["A learned potential took the relaxation's first steps, and DFT finished it. No distortion of lower symmetry was looked for, except any that an order of spins or orbitals brings, so the crystal may be unstable against one.", "The values with spin–orbit coupling rest on a further run, with no atom moved and the spins started along c. All the others leave it out.", "The hull is built from a list of measured and predicted phases of these elements, in the same method. Most of those were relaxed by a learned potential and then loosely by DFT, which in a few left the potential's cell as it was.", "In our tests the cohesive energies of 22 transition metals missed by 0.4 eV per atom on average, and a compound carries its elements' errors in proportion.", "The states at the Fermi level are averaged over about 0.1 eV.", "A label such as Co1 counts that element's sites, in the structure's order.", "The formation energy is relative to ω-Ti (lower in r²SCAN than its usual form), ferromagnetic fcc Co (lower in r²SCAN than its usual form) and fcc Pt.", "Our list of phases has no other structure of this formula, so none was compared.", "r²SCAN puts the magnetic metals Cr, Fe and Co too low in energy beside many of their compounds, so one that has been made can seem unstable, most of all where that element is among its competing phases. In our tests, the formation energies of CoSb, Co₂P, Zr₂Co, HfCo₂, FeGe, FeSi and Cr₃Si lay about 0.1 to 0.2 eV per atom above measured ones, but those of Pt's alloys with Cr or Fe (CrPt₃, FePt, FePt₃ and Fe₃Pt) lay about as far below.", "r²SCAN can give a metal moments that are too large, or that the real one lacks, and can choose the wrong order."], "values": {"formation_energy_eV_per_atom": -0.631, "energy_above_hull_meV_per_atom": 6, "cohesive_energy_eV_per_atom": 5.7, "band_gap_eV": 0.0, "states_at_fermi_level_per_eV_per_atom": 0.3, "unenhanced_sommerfeld_coefficient_mJ_per_K2_per_mol_of_atoms": 0.7, "density_g_per_cm3": 13.28, "volume_Å3_per_atom": 13.41, "magnetic_order": "ferrimagnetic", "kind_of_order_is_decided_in_this_method": true, "net_moment_μB_per_formula_unit": 2.69, "formation_energy_with_spin_orbit_eV_per_atom": -0.624, "band_gap_with_spin_orbit_eV": 0.0, "states_at_fermi_level_with_spin_orbit_per_eV_per_atom": 0.3, "dimensions_of_bonding": 3, "is_polar": false, "nearest_neighbours_Å": {"Ti–Co": 2.6, "Co–Pt": 2.62}, "neighbours": {"Ti": "6 Co (2 at 2.60, 2 at 2.61 and 2 at 2.74 Å) and 6 Pt (4 at 2.66 and 2 at 2.73 Å) [cuboctahedron]", "Co1": "4 Ti at 2.60 Å, 4 Pt at 2.63 Å and 4 Co at 2.66 Å [cuboctahedron]", "Co2": "4 Ti at 2.61 Å, 4 Pt at 2.62 Å and 4 Co at 2.66 Å [cuboctahedron]", "Co3": "8 Pt (4 at 2.66 and 4 at 2.71 Å) and 4 Ti at 2.74 Å [cuboctahedron]", "Pt1": "4 Co at 2.66 Å, 4 Pt at 2.72 Å and 4 Ti at 2.73 Å [cuboctahedron]", "Pt2": "6 Co (2 at 2.62, 2 at 2.63 and 2 at 2.71 Å), 4 Ti at 2.66 Å and 2 Pt at 2.72 Å [cuboctahedron]"}, "shortest_distances_of_other_pairs_Å": {"Ti–Ti": 3.6}, "lowest_mixture_of_other_formulas": [{"formula": "Ti3Pt5", "space_group": "Ibam", "share_of_atoms": 0.5, "formation_energy_eV_per_atom": -1.021, "structure_is_from": "the Materials Project"}, {"formula": "Co", "share_of_atoms": 0.375}, {"formula": "TiPt", "space_group": "P2_1/m", "share_of_atoms": 0.125, "formation_energy_eV_per_atom": -1.005, "structure_is_by_analogy": true}], "energy_above_that_mixture_meV_per_atom": 6}, "structure": {"cell": {"a": 3.746, "b": 3.781, "c": 7.573}, "sites": [["Ti", "2q", 0, 0, 0.2374], ["Co", "1b", 0.5, 0, 0], ["Co", "1e", 0, 0.5, 0], ["Co", "1g", 0, 0.5, 0.5], ["Pt", "1d", 0.5, 0, 0.5], ["Pt", "2t", 0.5, 0.5, 0.242]], "relaxed_in": "r²SCAN", "before_relaxation": {"source": "a calculated one from the Alexandria database", "space_group": "Pmmm", "cell": {"a": 3.777, "b": 3.81, "c": 7.526}, "sites": [["Ti", "2q", 0, 0, 0.2366], ["Co", "1b", 0.5, 0, 0], ["Co", "1e", 0, 0.5, 0], ["Co", "1g", 0, 0.5, 0.5], ["Pt", "1d", 0.5, 0, 0.5], ["Pt", "2t", 0.5, 0.5, 0.2407]]}}, "notes_on_the_results": {"notes": ["The relaxed crystal is itself among the listed phases, one from Alexandria.", "Its electrons could fill whole bands, but these overlap the next by at least 1.73 eV."]}, "run_times": {"relaxation_and_ground_state": ["The learned potential PET-OMat, first guess at the structure, which DFT may not use (8 atoms): 7 s on 4 vCPUs (Intel Xeon).", "r²SCAN single point, 2 runs (8 atoms, spin-polarised): 11 s (90 k-points) and 35 s (448 k-points, light settings) on 4 vCPUs (AMD EPYC 9R45).", "r²SCAN single point (8 atoms, 448 k-points, spin-polarised, light settings): 22 s on one H100 GPU.", "r²SCAN single point, 2 runs (spin-polarised, light settings): 60 s (8 atoms, 448 k-points) and 3.4 min (16 atoms, 224 k-points) on 16 vCPUs (AMD EPYC).", "r²SCAN relaxation (8 atoms, 392 k-points, spin-polarised, 6 steps): 4 s on one H100 GPU.", "r²SCAN relaxation (8 atoms, 800 k-points, spin-polarised, 6 steps): 16 s on 16 vCPUs (AMD EPYC).", "r²SCAN relaxation, 2 runs (spin-polarised, 7 steps): 47 s (8 atoms, 392 k-points) and 2.2 min (16 atoms, 196 k-points) on 4 vCPUs (Intel Xeon).", "r²SCAN single point, 12 runs: from 11 s (8 atoms, 448 k-points, light settings) to 3.7 min (16 atoms, 392 k-points, spin-polarised) on 4 vCPUs, summing to 18 min.", "r²SCAN single point, 6 runs (spin-polarised): from 8 s (8 atoms, 800 k-points) to 32 s (16 atoms, 243 k-points, light settings) on 16 vCPUs (AMD EPYC), summing to 2.3 min.", "r²SCAN single point, with its SCF unconverged, 2 runs (8 atoms, 448 k-points, spin-polarised, light settings): 2.6 to 5.8 min each on 4 vCPUs (Intel Xeon).", "r²SCAN single point with band energies (8 atoms, 800 k-points, bands at 342 k-points, spin-polarised): 24 s on 16 vCPUs (Intel Xeon).", "r²SCAN single point with density of states (8 atoms, 160 k-points, 1,280-point k-mesh for the density of states, spin-polarised): 25 s on 4 vCPUs (Intel Xeon 6975P-C).", "r²SCAN+SOC single point with density of states (8 atoms, 160 k-points, 1,280-point k-mesh for the density of states): 16 s on one H100 GPU.", "Together these used 4.0 vCPU-hours and 42 s of an H100."]}}